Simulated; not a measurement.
{"formula": "C12H17N3O2", "space_group": "P-1", "property": "refractive index and optical absorption", "method": {"name": "r²SCAN+rVV10 by independent particles, moved to HSE06's gap, without excitons, local fields, phonons or spin–orbit coupling", "program": "dft", "known_error": "In our tests on three crystals of molecules or rare-gas atoms the refractive index was 6 to 9% too high, partly because their relaxed cells are denser than the measured ones."}, "notes": ["Local fields, which are strong in a molecule or a molecular ion, would lower the index most along its bonds, and can halve the birefringence, though they hardly changed a carbonate's.", "The onsets rest on HSE06's gap, which is too narrow in such crystals, and leave out excitons, which lower a real edge and so take back much of that error, or reverse it. In our two tests, that gap lay 0.3 and 0.4 eV above the measured edge of absorption.", "Coordinates of k are in the reciprocal axes of the conventional cell.", "The remaining notes are on the crystal's structure and ground state.", "In a crystal of molecules, the gap in r²SCAN+rVV10 was typically 35 to 45% narrower than by G₀W₀ in our tests."], "values": {"refractive_index_at_long_wavelengths": 1.75, "electronic_permittivity": 3.06, "refractive_index_at_589_nm": 1.82, "refractive_index_at_589_nm_by_polarisation": {"at 62° from a": 1.5, "at 30° from c": 1.78, "at 18° from b": 2.12}, "birefringence_at_long_wavelengths": 0.506, "birefringence_at_589_nm": 0.618, "abbe_number": 14, "onset_of_direct_absorption_at_1_per_μm_eV": 3.72, "onset_above_band_gap_eV": 0.03, "onset_of_direct_absorption_at_10_per_μm_eV": 3.77, "direct_absorption_at_589_nm_per_μm": 0, "efficiency_of_an_ideal_solar_cell_0.5_μm_thick_by_direct_absorption_percent": 0.5}, "structure": {"cell": {"a": 7.968, "b": 9.766, "c": 9.917, "alpha": 115.08, "beta": 102.29, "gamma": 109.38}, "sites": [["C", "2i", 0.0848, 0.3952, 0.0775], ["C", "2i", 0.155, 0.214, 0.1787], ["C", "2i", 0.1742, 0.2846, 0.0839], ["C", "2i", 0.2321, 0.032, 0.2743], ["C", "2i", 0.209, 0.8272, 0.4708], ["C", "2i", 0.2083, 0.7422, 0.564], ["C", "2i", 0.2441, 0.1123, 0.1754], ["C", "2i", 0.2645, 0.6211, 0.5367], ["C", "2i", 0.2714, 0.5475, 0.6344], ["C", "2i", 0.3427, 0.4364, 0.6165], ["C", "2i", 0.3629, 0.3686, 0.7214], ["C", "2i", 0.3638, 0.1612, 0.0006], ["H", "2i", 0.0261, 0.3664, 0.9533], ["H", "2i", 0.03, 0.6199, 0.8782], ["H", "2i", 0.0708, 0.2349, 0.2505], ["H", "2i", 0.0593, 0.7898, 0.3973], ["H", "2i", 0.1022, 1.0127, 0.2996], ["H", "2i", 0.1986, 0.5299, 0.1534], ["H", "2i", 0.1621, 0.7836, 0.6633], ["H", "2i", 0.2316, 0.9093, 0.2115], ["H", "2i", 0.2216, 0.5882, 0.7313], ["H", "2i", 0.2836, 0.9673, 0.553], ["H", "2i", 0.295, 0.3469, 0.8922], ["H", "2i", 0.2809, 0.7928, 0.3891], ["H", "2i", 0.3131, 0.5797, 0.4389], ["H", "2i", 0.3598, 0.1151, 0.3919], ["H", "2i", 0.3959, 0.3958, 0.5224], ["H", "2i", 0.4802, 0.1921, 0.8461], ["H", "2i", 0.4671, 0.9383, 0.0871], ["O", "2i", 0.2838, 0.4059, 0.8272], ["O", "2i", 0.4488, 0.282, 0.7096], ["N", "2i", 0.2782, 0.2585, -0.005], ["N", "2i", 0.3466, 0.0845, 0.0862], ["N", "2i", 0.472, 0.1395, 0.9153]], "relaxed_in": "r²SCAN+rVV10", "starting_structure": "a measured one from the Crystallography Open Database"}, "ground_state": {"method": "r²SCAN+rVV10", "program": "dft", "energy_above_hull_meV_per_atom": 141, "magnetic_order": "none"}, "notes_on_the_results": {"notes": ["Every transition is moved up by 0.84 eV, which makes the least direct gap 3.68 eV, as in HSE06. That is also its band gap.", "The transition across r²SCAN+rVV10's least direct gap, at the zone-boundary point k = (0.5, −0.5, 0), is forbidden or nearly so: its Kane energy 2|p|²/m is under 0.01 eV. The first transition at that point whose mean Kane energy is 1 eV or more lies 0.37 eV higher. But absorption is strong just above that gap, so the transition across the least direct gap doesn't describe the edge.", "Some polarisation reaches 1 per μm at 3.71 eV, and at 4.41 eV all of them do, a spread of 0.70 eV. The first polarisation lies at 22° from b and the last at 33° from c, 86° apart.", "Up to 11 eV, the mean ε₂, smoothed by 0.1 eV, has 5 peaks, of which the lowest in energy and the most prominent are 4.3 at 4.1 eV, 3.9 at 4.5 eV, 3.7 at 5.7 eV and 1.8 at 7.0 eV.", "The remaining notes are on the crystal's structure and ground state.", "Its volume ends 8% smaller than in the measured structure from which it began. The calculation leaves out thermal and zero-point expansion."]}, "run_times": {"this_property": ["HSE06 single point with band energies (68 atoms, 18 k-points, bands at 7 k-points): 39 s on 32 vCPUs (Intel Xeon).", "r²SCAN+rVV10 single point with independent-particle optics (68 atoms, 36 k-points, 245 bands, k·p interpolation between the k-points): 81 s on 16 vCPUs (Intel Xeon).", "r²SCAN+rVV10 single point with independent-particle optics (68 atoms, 36 k-points, 1 k-point for the optics, 92 empty bands): 33 s on 16 vCPUs (AMD EPYC).", "Together these used 51 vCPU-minutes."]}}